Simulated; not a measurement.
{"formula": "Rb3CuF6", "space_group": "I4/m", "property": "magnetic ordering temperature, exchange couplings and magnons", "method": {"name": "r²SCAN fit to collinear orders' energies, with a classical Monte Carlo", "program": "The DFT code and UppASD 6.0.2", "known_error": "Our tests had too few crystals with such spins to give its error."}, "notes": ["The couplings are from the energies of collinear orders, with the relaxed crystal held. 14 runs were made, in cells of up to 40 atoms. The k-meshes have 12 to 36 points.", "The Curie–Weiss temperature is much rougher than an ordering temperature, and can have the wrong sign where couplings compete.", "With the same couplings, quantum spins S would have mean-field and Curie–Weiss temperatures (S + 1)/S times as large as these classical ones.", "The remaining notes are on the crystal's structure and ground state.", "r²SCAN can choose the wrong magnetic order, or give one to a crystal that really has none."], "caution": "Some of these results are doubtful; see the notes after them.", "structure": {"cell": {"a": 6.26, "c": 9.111}, "sites": [["Rb", "2a", 0, 0, 0], ["Rb", "4d", 0, 0.5, 0.25], ["Cu", "2b", 0, 0, 0.5], ["F", "4e", 0, 0, 0.2912], ["F", "8h", 0.236, 0.3524, 0]], "relaxed_in": "r²SCAN", "starting_structure": "a calculated one from the Alexandria database"}, "values": {"neel_temperature_K": null}, "ground_state": {"method": "r²SCAN", "program": "dft", "energy_above_hull_meV_per_atom": 0, "magnetic_order": "antiferromagnetic"}, "notes_on_the_results": {"notes": ["This fit gave KCuF₃ five times its measured temperature, so with spins on Cu none of the figures below is given as a value.", "They are fitted to E = −Σ J e·e over pairs of unit vectors, so a positive J favours parallel spins. There are 4 couplings, out to 9.1 Å, which take in those of longer bonds. The fit misses the energies by 0.00 meV per spin, where those energies span 1.4 meV per spin. The spins are Cu 2.0 μB, by the orders' net moments.", "The chief couplings in meV, each with the first atom's number of such neighbours and how their spins lie: Cu–Cu +0.02 (4 at 6.26 Å, half opposed), 0.00 (8 at 6.35 Å, half opposed), −0.18 (4 at 8.85 Å, opposed), −0.31 (2 at 9.11 Å, opposed).", "All of one atom's couplings add up to: Cu +1.34 meV. In such a sum each counts as positive where it favours this order. In the model, parallel spins lie 1.3 meV per spin above this order, with the structure held.", "In the model this order is stable against every small turn, so no spiral, canting or other order lies lower.", "In a classical Monte Carlo (UppASD) it orders at 3.7 K, against 5.2 K in mean field. The order's stiffness depends on distant couplings, which stand in for all longer ones, so the Monte Carlo's figure is rough. The Curie–Weiss temperature is −4.7 K for these classical spins.", "Magnons, by UppASD's linear spin-wave theory without anisotropy: their band is 1.4 meV wide, and long waves travel at 1.2 km/s in the fastest direction and 0.88 in the slowest. But the long waves depend too much on distant couplings for that to be given as a value.", "The remaining notes are on the crystal's structure and ground state.", "Without a U, the gap in r²SCAN of a compound with moments on an open d shell can be several times too narrow."]}, "run_times": {"this_property": ["r²SCAN single point, 10 runs (spin-polarised): from 6 s (20 atoms, 32 k-points) to 16 s (40 atoms, 16 k-points) on 16 vCPUs, summing to 95 s.", "r²SCAN single point, 4 runs (20 atoms, spin-polarised): from 16 s (36 k-points) to 23 s (30 k-points) on 4 vCPUs (Intel Xeon), summing to 83 s.", "UppASD, classical Heisenberg Monte Carlo temperature scan with the model's ground state and spin waves (2 spins and 18 couplings per cell, supercells of some thousands of spins): 15 s on 16 vCPUs (Intel Xeon).", "Together these used 35 vCPU-minutes."]}}